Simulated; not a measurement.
{"formula": "La3Ni4Al2", "space_group": "C2/m", "property": "surface energy and work function", "of": {"face": "(1 0 0)", "terminations": ["Ni, with La at 0.36 Å beneath it as cut", "La, with Ni at 0.90 Å beneath it as cut"]}, "method": {"name": "r²SCAN on a slab", "program": "dft", "known_error": "In our r²SCAN tests, work functions were 0.2 eV too low on average and up to 0.7 (37 faces of 16 crystals), and five elements' mean surface energies within 21% of measurement; compounds' are untested."}, "notes": ["The slab has no spin, so any moment that Ni would take up at the face is left out.", "The surface stress is rough: in our test on one face of a metal, it went from 0.8 to 1.9 N/m with the mesh and the thickness.", "The cut breaks 22.9 La–Ni (2.86 to 3.29 Å), 14.3 La–Al (3.24 to 3.52 Å), 8.6 La–La (3.43 to 3.86 Å) and 2.9 Ni–Ni (2.77 Å) bonds per nm², for the two new faces together.", "The slab's two sides differ, so its energy and stress are their means, and any pair of numbers is in the order of the terminations.", "The slab is bare and stoichiometric. A learned potential (PET-OMat) chose its cut and starting positions, from which r²SCAN relaxed it, with its middle held. A reconstruction may have been missed, and no other thickness was tried."], "values": {"mean_surface_energy_J_per_m2": 1.08, "work_function_eV": [2.92, 2.43], "mean_tensile_surface_stress_averaged_over_directions_N_per_m": 0.7, "outer_atoms_move_out_from_slab_middle_A": [{"Ni": -0.44}, {"La": -0.32}]}, "structure": {"cell": {"a": 10.344, "b": 4.234, "c": 8.251, "beta": 98.16}, "sites": [["La", "2a", 0, 0, 0], ["La", "4i", 0.3766, 0, 0.6184], ["Ni", "4i", 0.0878, 0, 0.643], ["Ni", "4i", 0.2574, 0, 0.911], ["Al", "4i", 0.3222, 0, 0.2075]], "relaxed_in": "r²SCAN", "starting_structure": "a calculated one from the Alexandria database", "slab": {"atoms": 27, "thickness_A": 15.4, "surface_cell": {"a": 4.23, "b": 8.25, "gamma": 90.0}}}, "ground_state": {"method": "r²SCAN", "program": "dft", "energy_above_hull_meV_per_atom": 6, "magnetic_order": "none"}, "notes_on_the_results": {"notes": ["Another cut of this face gives 1.05 J/m²."]}, "run_times": {"this_property": ["The learned potential PET-OMat, first guess at the structure, which DFT may not use (9 atoms): 8 s on 4 vCPUs (Intel Xeon).", "The learned potential PET-OMat, screening and relaxations of candidate slabs, 3 runs (at most 112 atoms): from 42 s (1 face) to 2.6 min (15 faces) on 16 vCPUs, summing to 4.6 min.", "r²SCAN relaxation in a fixed cell, 4 runs (cell with vacuum): from 41 s (18 atoms, 81 k-points, 5 steps) to 1.8 min (27 atoms, 45 k-points, 6 steps) on 16 vCPUs, summing to 5.3 min.", "r²SCAN single point, 8 runs: from 33 s (9 atoms, 1,352 k-points) to 3.7 min (54 atoms, 52 k-points, cell with vacuum) on 16 vCPUs (Intel Xeon), summing to 12 min.", "Together these used 5.8 vCPU-hours.", "These runs were for 4 cuts of its faces together."]}}